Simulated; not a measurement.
{"formula": "Rb3InNp3S8", "space_group": "R-3m", "property": "orbital make-up of the electronic states", "method": {"name": "r²SCAN+rVV10, with Löwdin's projections of the states", "program": "our DFT code", "known_error": "In our tests on 61 crystals, our DFT code and VASP agreed within 0.05 eV on a centre and 1 point on a share nine times in ten, but another choice of orbitals often changes a share by 10 to 60% of itself, and typically moves a centre by 0.1 eV, or by 0.3 for an early metal's d and 0.7 for a metal's p."}, "notes": ["Our DFT code projects the states on free atoms' orbitals, made orthogonal by Löwdin's method, and our own script averages over energy, so counts and shares are approximate.", "A shell's centre is the mean energy of the middle 80% of its filled states, over all its element's atoms, and its marks are the means around their 10% and 90% points. Its count includes its share of the bonds, so a formally empty shell has one too.", "Energies are from the Fermi level, and states are counted down to −12 eV, or −17 for Rb 4p, In 5s, In 5p, Np 6d and S 3p. A shell may have gaps between its marks, so its centre is a mean and needn't be a level. Weight in a distant band can pull a mark far out, and the centre too.", "In reality the 5f states of Np are much changed by spin–orbit coupling and by correlation, which are left out, so their figures are only a rough guide.", "Densities of states are of both spins, and are converged to about 5%, except beside narrow peaks and in dips. Those at the Fermi level are averaged over about 0.1 eV, so beside a steep edge they take in its tail.", "The empty d shell of Rb isn't projected on, though those of Ca, Sr and Ba are. So the other atoms' figures take in part of that weight, and can read up to about a fifth higher than they would beside one of those three.", "The rest of the states lies in shells that aren't named, such as most elements' outer s, or in no orbital, as between the atoms. Most metals' empty p shells aren't projected on, so their neighbours' counts and shares take in part of that weight.", "The d shell of Np is wide enough to take in part of the neighbours' states, so its weight in the filled states and at the Fermi level can be too high.", "These states are calculated without spin–orbit coupling, which would split In 5p and Rb 4p.", "The remaining notes are on the crystal's structure and ground state.", "A partly filled 5f shell has several states in r²SCAN, and a calculation can end in one that is up to 0.1 eV per atom above the lowest, with another gap and another ranking of the magnetic orders.", "The ground state's moments on neptunium are the spins alone, without the orbital moments that spin–orbit coupling brings. The real moments on neptunium, and their order, may be quite different, or they may vanish.", "r²SCAN puts the filled 5f levels of neptunium too high and the empty ones too low, which can close a gap, and then makes its magnetic order unreliable.", "r²SCAN+rVV10 can give a metal moments that are too large, or that the real one lacks, and can choose the wrong order."], "caution": "The crystal's structure or ground state is in some doubt; see the notes after the results.", "structure": {"cell": {"a": 8.056, "c": 23.299}, "sites": [["Rb", "9d", 0.5, 0, 0.5], ["In", "3a", 0, 0, 0], ["Np", "9e", 0.5, 0, 0], ["S", "6c", 0, 0, 0.2682], ["S", "18h", 0.1623, 0.8377, 0.0633]], "relaxed_in": "r²SCAN+rVV10", "starting_structure": "a calculated one from the Alexandria database"}, "values": {"filled_shells": {"Rb 4p": {"electrons_per_atom": 6.0, "centre_eV": -11.66, "lower_mark_eV": -12.2, "upper_mark_eV": -11.5}, "In 5s": {"electrons_per_atom": 0.9, "centre_eV": -6.75, "lower_mark_eV": -13.1, "upper_mark_eV": -5.7}, "In 5p": {"electrons_per_atom": 1.5, "centre_eV": null, "lower_mark_eV": null, "upper_mark_eV": -3.3}, "Np 6d": {"electrons_per_atom": 2.0, "centre_eV": null, "lower_mark_eV": null, "upper_mark_eV": -2.4}, "Np 5f": {"electrons_per_atom": 4.1, "centre_eV": -0.94, "lower_mark_eV": -2.5, "upper_mark_eV": -0.4}, "S 3p": {"electrons_per_atom": 4.7, "centre_eV": -3.01, "lower_mark_eV": -4.4, "upper_mark_eV": -2.0}}, "states_at_the_fermi_level_per_eV_per_atom": 0.21, "mean_states_per_eV_per_atom_in_ranges_from_the_fermi_level": {"−1.5 to 0 eV": 0.49, "−0.3 to 0 eV": 0.19, "0 to 0.3 eV": 0.23, "0 to 1.5 eV": 0.45}, "shares_at_the_fermi_level_percent": {"Np 5f": 73, "S 3p": 15, "Np 6d": 9, "In 5s": 1, "the rest": 2}, "states_at_the_fermi_level_per_eV_per_atom_of_its_element": {"In 5s": 0.034, "In 5p": 0.002, "Np 6d": 0.091, "Np 5f": 0.76, "S 3p": 0.057}}, "ground_state": {"method": "r²SCAN+rVV10", "program": "our DFT code", "energy_above_hull_meV_per_atom": 50, "magnetic_order": "ferromagnetic", "kind_of_order_is_decided_in_this_method": false}, "notes_on_the_results": {"notes": ["Part of In 5p lies far down, among the s bands, which pull its lower mark down to −12.9 eV, and can pull its centre too, which comes out at −6.49 eV, so neither is given as a value.", "Part of Np 6d lies far down, among the s bands, which pull its lower mark down to −12.9 eV, and can pull its centre too, which comes out at −4.94 eV, so neither is given as a value.", "Within 1.5 eV of the Fermi level the density of states, per eV and atom and averaged over about 0.1 eV, is highest (1.38) at −0.90 eV. It stays above half of that from −1.03 to −0.43 eV. Unaveraged, it is under 0.002, as in a gap or a very light band, from about −1.78 to −1.03 eV.", "The remaining notes are on the crystal's structure and ground state.", "The magnetic order is undecided, since the lowest states are too close to rank with confidence."]}, "run_times": {"this_property": ["Our DFT code, r²SCAN+rVV10 single point with density of states (15 atoms, 6×6×6 k-mesh, 10×10×10 k-mesh for the density of states, spin-polarised): 2.5 min on 16 vCPUs (Intel Xeon)."]}}